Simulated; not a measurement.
{"formula": "TeSe3O9", "space_group": "Cc", "property": "spin–orbit splittings at the band edges", "method": {"name": "r²SCAN with spin–orbit coupling", "program": "dft", "known_error": "In our tests on 11 semiconductors with no atom heavier than tellurium, r²SCAN's split-off energies were typically 5% under the measured ones (in Carrier and Wei, arXiv:cond-mat/0403409), while its gaps are usually too narrow, and its spin splittings have had only one test against measurement (Sakano et al., arXiv:1205.3005)."}, "notes": ["The bands, and so the gap, were made self-consistent with spin–orbit coupling, with no atom moved.", "Coordinates of k are in the reciprocal axes of the conventional cell.", "The remaining notes are on the crystal's structure and ground state.", "The gap in r²SCAN is typically 20 to 30% too narrow, by our tests."], "caution": "The crystal's structure or ground state is in some doubt; see the notes after the results.", "values": {"r²SCAN_gap_without_the_coupling_eV": 2.68, "r²SCAN_gap_with_the_coupling_eV": 2.68, "valence_top_at": "zone-boundary point k = (1, 0, −1)", "conduction_bottom_at": "near k = (0, 0.08, 0)", "valence_spin_splitting_meV": 0, "valence_spin_splitting_coefficient_α_eV_Å": "under 0.05", "conduction_spin_splitting_meV": 9, "conduction_spin_splitting_coefficient_α_eV_Å": 0.08}, "structure": {"cell": {"a": 12.935, "b": 8.326, "c": 10.275, "beta": 135.71}, "sites": [["Te", "4a", 0, -0.0566, 0], ["Se", "4a", 0.074, 0.2531, 0.8427], ["Se", "4a", 0.1565, 0.2922, 0.2462], ["Se", "4a", 0.3238, 0.1433, 0.6599], ["O", "4a", 0.0299, 0.4193, 0.1717], ["O", "4a", 0.0587, 0.1014, 0.1817], ["O", "4a", 0.1019, 0.0631, 0.9497], ["O", "4a", 0.2004, 0.1573, 0.6852], ["O", "4a", 0.2494, 0.2951, 0.4947], ["O", "4a", 0.3125, 0.4926, 0.3046], ["O", "4a", 0.4665, 0.2447, 0.857], ["O", "4a", 0.4593, 0.1585, 0.3363], ["O", "4a", 0.451, 0.308, 0.1063]], "relaxed_in": "r²SCAN", "starting_structure": "a calculated one from the Alexandria database"}, "ground_state": {"method": "r²SCAN", "program": "dft", "energy_above_hull_meV_per_atom": 96, "magnetic_order": "none"}, "notes_on_the_results": {"notes": ["Without the coupling, neither edge is a threefold level that lies clear of the other bands, so no split-off energy is given.", "Spins at the valence edge: the band's two branches lie within 1 meV of each other. Near the zone-boundary point k = (1, 0, −1) they have no splitting that is linear in k, or one with a coefficient under 0.05 eV Å. The fit gives about 0.006, which is too small to be resolved here.", "Spins at the conduction edge: the band's two branches lie 9.1 meV apart. The edge lies 0.063 Å⁻¹ from Γ, where time reversal makes them meet, and 1.8 meV lower than the band there. Near Γ they part by 2αk, with a linear coefficient α of 0.08 eV Å across [3 0 −1] and next to nothing along it. The spins circle round the point at right angles to k, in Rashba's pattern. Their component along any one axis makes up at most 52% of their squared length, with each direction of k weighted by its splitting squared. Rashba's pattern makes up 100% of the spins' squared length, with the same weights.", "The remaining notes are on the crystal's structure and ground state.", "The crystal's relaxation moved far from the starting structure."]}, "run_times": {"this_property": ["r²SCAN+SOC single point with band energies (26 atoms, 3×3×3 k-mesh, with a search for the band edges over many further k-points): 83 s on 16 vCPUs (AMD EPYC)."]}}